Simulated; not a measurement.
{"material": "amorphous Ge₀.₆Ga₀.₄O₁.₈ on 4H-SiC", "family": "amorphous insulators on GaN and silicon carbide", "design": {"channel": "4H-SiC", "host": "Ge", "guest": "Ga", "share": 0.4, "nitrogen": 0}, "what": "one cell of amorphous Ge₀.₆Ga₀.₄O₁.₈", "formula": "Ga16Ge24O72", "method": "Quenched from the melt with the learned potential PET-MAD, which also gave the vibrations, and relaxed with its cell in r²SCAN (our DFT code). The gap with vibrations is from one snapshot, so its difference from the gap at rest is noisy. A gap is at Γ. It passes over one filled level for every 20 anions, and up to as many empty ones that are spread over fewer than ten atoms. The optical permittivity is from r²SCAN in VASP.", "check_against_measurements": {"summary": "Barriers for holes were compared with 18 photoemission values from three groups, mostly of simple oxides on GaN. A change of insulator within one group's values was 0.63 eV off, against 1.03 eV for predicting no change, but among the metal oxides alone it was hardly better than predicting no change. Barriers for electrons failed the same check (1.6 eV off, no better than no change), and oxynitrides, the interface's own dipole and the other properties are unchecked.", "properties": {"barrier for holes": {"bar": "missed, with an error in a change of 0.63 eV, where 0.5 was allowed and predicting no change gives 1.03", "least_change_taken_as_resolved": "0.65 eV"}}, "failed": {"barrier for electrons": "an error in a change of 1.63 eV, against a bar of 0.50 and 1.60 for predicting no change"}}, "known_limit": "Against 12 measured cases on GaN and SiC, ten of this method's conduction edges were within about 0.8 eV, as often high as low. MgO's was about 3 eV too low, and that of an oxide of Al and Ti 1.5 eV too high. So a change in the barrier for electrons between insulators was no better than predicting none.", "caveats": ["By our own rule, a cell is partly crystallised if its cations' strongest Bragg peak is over half a perfect crystal's. Glassy ones have 0.15 to 0.4 of it, and some lie between.", "The hybrid's gaps of these glasses can miss those of real films by about 2 eV either way. Silica's is 9.9 eV against a measured 8.9 (Afanas'ev and Stesmans, 2000), and MgO's barriers on GaN are 2.3 eV for holes and 0.1 for electrons, against a measured 1.2 and 2.8 (Supardan and colleagues, 2019)."], "quench_ps": 14.7, "partly_crystallised": false, "density_g_cm3": 3.786, "optical_permittivity_zz": 2.718, "gap_ev": {"r2scan": 2.82, "hse06": 3.981, "dielectric_dependent_pbe0": 5.939, "dielectric_dependent_pbe0_with_vibrations": 5.332}, "cations": {"Ga": {"anions_around": 4.188, "median_bond_angstrom": 1.859}, "Ge": {"anions_around": 4.083, "median_bond_angstrom": 1.753}}, "largest_force_left_ev_angstrom": 0.044, "structure_from_learned_potential": {"lattice_angstrom": [[12.121, 0.0, 0.0], [0.0, 12.121, 0.0], [0.0, 0.0, 12.121]], "sites_fractional": [["O", 0.9776, 0.2446, 0.9001], ["O", 0.5651, 0.6526, 0.2143], ["O", 0.6579, 0.0009, 0.7582], ["Ge", 0.8663, 0.4481, 0.6831], ["O", 0.1863, 0.2091, 0.0394], ["Ge", 0.1758, 0.1609, 0.1747], ["Ge", 0.3969, 0.4272, 0.9638], ["O", 0.2001, 0.7793, 0.1368], ["Ge", 0.4415, 0.139, 0.2002], ["O", 0.1866, 0.2997, 0.8059], ["O", 0.4752, 0.706, 0.5188], ["O", 0.5375, 0.7016, 0.9888], ["O", 0.6441, 0.3058, 0.4127], ["O", 0.3999, 0.8594, 0.1303], ["O", 0.7915, 0.3666, 0.599], ["Ge", 0.2379, 0.6692, 0.2275], ["Ga", 0.4853, 0.7399, 0.1251], ["Ge", 0.9444, 0.1412, 0.7913], ["O", 0.383, 0.8931, 0.9193], ["Ge", 0.5704, 0.0098, 0.399], ["O", 0.634, 0.8476, 0.5887], ["Ga", 0.6688, 0.1513, 0.7515], ["Ga", 0.4779, 0.5248, 0.2051], ["Ge", 0.0021, 0.3179, 0.294], ["O", 0.9446, 0.0555, 0.409], ["O", 0.432, 0.0934, 0.8293], ["O", 0.7274, 0.5038, 0.2445], ["O", 0.0388, 0.1726, 0.6849], ["Ga", 0.0754, 0.8793, 0.128], ["O", 0.8403, 0.4292, 0.8243], ["O", 0.0727, 0.0512, 0.1914], ["O", 0.0107, 0.4134, 0.6638], ["Ga", 0.1249, 0.3055, 0.9465], ["O", 0.4682, 0.1162, 0.0604], ["O", 0.7072, 0.0551, 0.423], ["O", 0.2494, 0.4596, 0.9694], ["Ge", 0.7285, 0.9075, 0.68], ["O", 0.4634, 0.7136, 0.7538], ["Ga", 0.3117, 0.1983, 0.7932], ["O", 0.9168, 0.5935, 0.0907], ["O", 0.5631, 0.4701, 0.5838], ["Ga", 0.0813, 0.4421, 0.5117], ["O", 0.1806, 0.3409, 0.5635], ["O", 0.2528, 0.7375, 0.5958], ["O", 0.3835, 0.9233, 0.673], ["Ge", 0.8915, 0.7051, 0.7324], ["Ge", 0.8273, 0.987, 0.4632], ["Ga", 0.4727, 0.5407, 0.4963], ["Ga", 0.15, 0.7417, 0.7131], ["O", 0.7828, 0.75, 0.2045], ["O", 0.9109, 0.6493, 0.8662], ["O", 0.8048, 0.3678, 0.0404], ["Ge", 0.9427, 0.076, 0.2656], ["O", 0.9129, 0.2144, 0.2446], ["Ge", 0.5115, 0.3233, 0.3653], ["Ge", 0.3421, 0.9646, 0.8014], ["O", 0.0088, 0.8301, 0.2527], ["O", 0.4867, 0.4709, 0.3452], ["O", 0.4825, 0.0494, 0.5013], ["O", 0.9865, 0.3684, 0.4234], ["O", 0.1544, 0.5536, 0.2192], ["O", 0.195, 0.8567, 0.8011], ["O", 0.592, 0.2252, 0.6403], ["O", 0.0081, 0.7677, 0.6809], ["Ge", 0.4983, 0.1711, 0.9344], ["Ga", 0.8265, 0.4682, 0.1486], ["O", 0.247, 0.7188, 0.3619], ["O", 0.4342, 0.5232, 0.8641], ["O", 0.3662, 0.6299, 0.1718], ["O", 0.1768, 0.9384, 0.0176], ["O", 0.3239, 0.5343, 0.4961], ["Ge", 0.2972, 0.8479, 0.0297], ["O", 0.4183, 0.2805, 0.4616], ["Ga", 0.1179, 0.9664, 0.8715], ["O", 0.3003, 0.1049, 0.2172], ["Ge", 0.2319, 0.6406, 0.484], ["O", 0.1358, 0.2688, 0.2623], ["O", 0.9808, 0.0179, 0.8532], ["Ge", 0.9605, 0.6915, 0.991], ["O", 0.836, 0.9749, 0.6057], ["O", 0.2311, 0.0628, 0.8243], ["O", 0.8544, 0.5889, 0.6548], ["O", 0.0997, 0.5878, 0.4982], ["Ge", 0.4498, 0.6681, 0.8839], ["O", 0.4707, 0.437, 0.0833], ["O", 0.0319, 0.4201, 0.9866], ["Ga", 0.6484, 0.35, 0.5588], ["O", 0.177, 0.6052, 0.7796], ["Ge", 0.1098, 0.2969, 0.6765], ["O", 0.9668, 0.4249, 0.2027], ["O", 0.3321, 0.1962, 0.6513], ["O", 0.3115, 0.6955, 0.9524], ["O", 0.531, 0.0523, 0.2667], ["O", 0.8289, 0.8538, 0.4052], ["Ge", 0.2103, 0.5927, 0.915], ["Ga", 0.0546, 0.5178, 0.1153], ["Ge", 0.8984, 0.3659, 0.936], ["Ga", 0.4548, 0.1815, 0.5698], ["O", 0.4736, 0.2752, 0.2331], ["Ga", 0.4017, 0.7794, 0.6354], ["O", 0.8501, 0.9832, 0.2072], ["O", 0.3984, 0.2883, 0.9103], ["O", 0.6759, 0.6584, 0.4267], ["O", 0.57, 0.8659, 0.3715], ["O", 0.9802, 0.8286, 0.0158], ["Ge", 0.866, 0.8466, 0.2645], ["Ga", 0.7039, 0.646, 0.2796], ["O", 0.626, 0.2049, 0.8898], ["O", 0.8163, 0.1833, 0.7581], ["Ge", 0.6022, 0.7694, 0.4735], ["O", 0.1002, 0.6289, 0.0028], ["O", 0.7848, 0.798, 0.7544]]}, "structure_after_r2scan": {"lattice_angstrom": [[12.12, 0.01, -0.105], [0.01, 11.917, -0.275], [-0.105, -0.275, 12.185]], "sites_fractional": [["O", 0.9826, 0.2389, 0.8932], ["O", 0.5645, 0.6574, 0.2212], ["O", 0.6618, 0.0064, 0.7618], ["Ge", 0.8685, 0.4446, 0.6819], ["O", 0.1805, 0.2036, 0.038], ["Ge", 0.1741, 0.1588, 0.1717], ["Ge", 0.395, 0.4304, 0.9671], ["O", 0.2032, 0.7866, 0.1423], ["Ge", 0.4408, 0.132, 0.1957], ["O", 0.1862, 0.2989, 0.8041], ["O", 0.478, 0.7043, 0.5206], ["O", 0.5356, 0.7049, 0.9962], ["O", 0.6415, 0.3, 0.4108], ["O", 0.4014, 0.8686, 0.1362], ["O", 0.7932, 0.3572, 0.5976], ["Ge", 0.237, 0.6741, 0.2285], ["Ga", 0.4847, 0.7449, 0.1335], ["Ge", 0.9433, 0.1341, 0.7823], ["O", 0.3835, 0.8987, 0.9269], ["Ge", 0.5695, 0.0089, 0.3959], ["O", 0.6343, 0.8584, 0.5832], ["Ga", 0.667, 0.1588, 0.7534], ["Ga", 0.4786, 0.5275, 0.2092], ["Ge", 0.0006, 0.322, 0.2892], ["O", 0.9429, 0.0654, 0.4118], ["O", 0.4344, 0.0918, 0.828], ["O", 0.721, 0.4976, 0.2345], ["O", 0.0357, 0.1658, 0.6774], ["Ga", 0.0753, 0.8818, 0.1324], ["O", 0.8456, 0.4324, 0.8224], ["O", 0.0712, 0.048, 0.1939], ["O", 0.0129, 0.4103, 0.6634], ["Ga", 0.1265, 0.3016, 0.944], ["O", 0.4765, 0.1139, 0.0581], ["O", 0.7061, 0.0544, 0.4244], ["O", 0.248, 0.4624, 0.9716], ["Ge", 0.7318, 0.9138, 0.678], ["O", 0.4613, 0.7113, 0.7589], ["Ga", 0.3136, 0.1977, 0.7923], ["O", 0.9114, 0.5906, 0.0824], ["O", 0.5696, 0.4748, 0.5846], ["Ga", 0.0821, 0.4389, 0.5155], ["O", 0.178, 0.3311, 0.5609], ["O", 0.2563, 0.7339, 0.5993], ["O", 0.3882, 0.9227, 0.6779], ["Ge", 0.8942, 0.7062, 0.7295], ["Ge", 0.8295, 0.9924, 0.4655], ["Ga", 0.472, 0.5367, 0.4988], ["Ga", 0.1533, 0.7378, 0.7128], ["O", 0.7865, 0.7421, 0.2085], ["O", 0.9089, 0.6542, 0.8621], ["O", 0.8057, 0.3589, 0.0307], ["Ge", 0.9405, 0.0765, 0.2684], ["O", 0.911, 0.2143, 0.2398], ["Ge", 0.5086, 0.3229, 0.3655], ["Ge", 0.3418, 0.9616, 0.8063], ["O", 0.0144, 0.8242, 0.2545], ["O", 0.4891, 0.4729, 0.3464], ["O", 0.4774, 0.0522, 0.4931], ["O", 0.9843, 0.3728, 0.42], ["O", 0.1531, 0.5571, 0.2152], ["O", 0.2017, 0.8575, 0.8012], ["O", 0.5906, 0.2273, 0.6404], ["O", 0.0114, 0.7685, 0.6835], ["Ge", 0.4993, 0.1726, 0.9354], ["Ga", 0.8229, 0.4654, 0.1398], ["O", 0.2473, 0.7195, 0.3664], ["O", 0.4323, 0.5226, 0.868], ["O", 0.3659, 0.6331, 0.1749], ["O", 0.1739, 0.9382, 0.0181], ["O", 0.3234, 0.5296, 0.493], ["Ge", 0.2982, 0.8529, 0.0341], ["O", 0.4197, 0.2921, 0.4678], ["Ga", 0.1202, 0.9686, 0.8726], ["O", 0.2993, 0.0976, 0.2071], ["Ge", 0.2321, 0.6384, 0.4824], ["O", 0.1349, 0.2712, 0.2601], ["O", 0.9812, 0.0102, 0.8417], ["Ge", 0.9554, 0.6928, 0.9909], ["O", 0.8382, 0.9848, 0.6083], ["O", 0.2323, 0.0657, 0.8288], ["O", 0.8576, 0.5855, 0.6501], ["O", 0.1008, 0.5864, 0.5013], ["Ge", 0.4483, 0.6705, 0.8887], ["O", 0.4713, 0.4359, 0.086], ["O", 0.0325, 0.4179, 0.9851], ["Ga", 0.6487, 0.3475, 0.5582], ["O", 0.1752, 0.6025, 0.781], ["Ge", 0.1101, 0.2903, 0.6738], ["O", 0.9638, 0.4276, 0.1994], ["O", 0.3304, 0.1948, 0.6507], ["O", 0.3091, 0.6998, 0.9553], ["O", 0.5341, 0.0502, 0.2634], ["O", 0.8376, 0.8546, 0.4091], ["Ge", 0.2063, 0.5945, 0.9171], ["Ga", 0.0506, 0.5193, 0.1125], ["Ge", 0.8997, 0.3603, 0.9289], ["Ga", 0.4513, 0.1857, 0.5685], ["O", 0.462, 0.2725, 0.2352], ["Ga", 0.4052, 0.7764, 0.6391], ["O", 0.8506, 0.9762, 0.2112], ["O", 0.3945, 0.2873, 0.9146], ["O", 0.6818, 0.6584, 0.4282], ["O", 0.5664, 0.8612, 0.3686], ["O", 0.9727, 0.8323, 0.0239], ["Ge", 0.8726, 0.8408, 0.2689], ["Ga", 0.7056, 0.6422, 0.2813], ["O", 0.6229, 0.2162, 0.891], ["O", 0.8157, 0.1889, 0.7633], ["Ge", 0.6013, 0.7691, 0.4717], ["O", 0.0963, 0.6328, 0.0034], ["O", 0.7863, 0.8008, 0.7457]]}, "run_times": ["r²SCAN and HSE06 on the channel's crystal in our DFT code (8 atoms): 8 s on 16 vCPUs (Intel Xeon).", "melt, quench and vibrations of the glass with PET-MAD, 6 runs (112 atoms): 1,883 to 3,172 s each on 4 vCPUs (AMD EPYC).", "r²SCAN relaxation of the glass in our DFT code, 6 runs (112 atoms): 170 to 503 s each on 16 vCPUs (AMD EPYC, Intel Xeon).", "levels of the glass in our DFT code, once with HSE06 and twice with dielectric-dependent PBE0, 6 runs (112 atoms): 434 to 572 s each on 16 vCPUs (AMD EPYC).", "melt and quench of the insulator on the channel with PET-MAD, 10 runs (292 atoms): 1,064 to 2,584 s each on 16 vCPUs (AMD EPYC).", "r²SCAN relaxation of the stack in our DFT code, 10 runs (388 atoms): 235 to 606 s each on 16 vCPUs (AMD EPYC, Intel Xeon)."]}